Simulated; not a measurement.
{"formula": "CaZr4N5", "space_group": "Immm", "property": "Bader charges", "method": {"name": "r²SCAN, with Bader's analysis of the density", "program": "our DFT code", "known_error": "In our tests on over 100 crystals, our DFT code's and VASP's mean charges of an element differed by 0.01 e in the median, and by about 0.3 e at most, in perchlorates, where our DFT code's match a calculation with all the electrons."}, "notes": ["Sites are numbered by element in the order of the structure's list, and are given only where an element's atoms differ by 0.05 e or more.", "A Bader charge is not an oxidation state: in a salt it's usually smaller, and in an alloy it also counts how the atoms share the space.", "Our own script averages the atoms' charges, and gives any maximum of the density on a bond between two like atoms of a non-metal or metalloid to those atoms.", "Electrons between the atoms, as in an electride, count as an atom's unless the density has a maximum there."], "structure": {"cell": {"a": 3.261, "b": 4.625, "c": 16.429}, "sites": [["Ca", "2a", 0, 0, 0], ["Zr", "4i", 0, 0, 0.2015], ["Zr", "4i", 0, 0, 0.4004], ["N", "2d", 0.5, 0, 0.5], ["N", "4j", 0.5, 0, 0.1081], ["N", "4j", 0.5, 0, 0.3009]], "relaxed_in": "r²SCAN", "starting_structure": "a calculated one from the Alexandria database"}, "values": {"mean_charges_e": {"Ca": 1.37, "Zr": 2.07, "N": -1.93}, "charges_of_unlike_sites_e": {"N1": -1.91, "N2": -1.9, "N3": -1.97}, "mean_basin_volumes_Å3": {"Ca": 10.5, "Zr": 11.6, "N": 13.4}}, "ground_state": {"method": "r²SCAN", "program": "our DFT code", "energy_above_hull_meV_per_atom": 29, "magnetic_order": "none"}, "run_times": {"this_property": ["Our DFT code, r²SCAN single point with Bader charges (10 atoms, 675 k-points): 26 s on 4 vCPUs (AMD EPYC)."]}}